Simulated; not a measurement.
{"formula": "Mg3RhGa", "space_group": "Cmcm", "property": "optical response and colour of a metal", "method": {"name": "r²SCAN", "program": "dft", "known_error": "In our tests on 21 metals, its reflectance near 633 nm missed the measured one by 4 percentage points in the median, but by 19 to 28 in copper, TiN and AuAl₂, and in an earlier test by 38 in VN."}, "notes": ["The spectrum is that of independent particles, without local fields or spin–orbit coupling. The free electrons' damping isn't calculated, but taken as 0.1 eV. The transitions between bands are smeared by 0.1 eV, and their lifetimes, which would smooth peaks and dips, are left out.", "A reflectance is a flat surface's at normal incidence, and the colour is that of its mirror reflection in daylight. They and ε are means over polarisations. The film is free-standing and has that mean ε, and the sunlight is AM1.5G. The sphere is far smaller than the wavelength, and a value for a range is a mean over photon energy. The dip is the lowest clear local minimum from 390 to 750 nm, and its place is only rough.", "The lowest plasmon is taken as the first energy at which ε₁ rises through zero with an ε₂ under 2, or under 5 if that zero is sharp. The strongest peak of energy loss can lie far higher. Over 8 eV ε₁ often grazes zero, so the plasmon can be many eV wide, and another zero could have counted. Its energy hasn't been tested against measurement."], "values": {"unscreened_plasma_energy_of_free_electrons_eV": 4.25, "least_unscreened_plasma_energy_over_polarisations_eV": 3.08, "polarisation_of_plasmon_and_onset": "along a", "lowest_plasmon_eV": 13.23, "interband_onset_eV": null, "reflectance_percent": {"450 nm": 56, "550 nm": 55, "633 nm": 60, "650 nm": 60}, "permittivity_at_633_nm": {"ε1": -6.6, "ε2": 21}, "dip_in_reflectance": {"wavelength_nm": 400, "reflectance_percent": 54}, "interband_ε2": {"0.5 eV": 40, "0.75 eV": 34, "1 eV": 33, "1.25 eV": 34, "1.5 eV": 29, "2 eV": 20, "3 eV": 14, "5 eV": 5.5}, "plasmonic_quality_−ε1/ε2_at_633_nm": 0.32, "colour_CIELAB": {"L*": 80, "a*": 3, "b*": 1, "C*": 3}, "sunlight_absorbed_by_an_opaque_piece_percent": 39, "daylight_through_a_10_nm_film_percent": 25, "width_of_hyperbolic_range_eV": 0.0, "absorption_of_a_small_sphere_in_water_um2_per_um3": {"400 to 700 nm": 16, "700 to 1350 nm": 5.1}, "mean_interband_ε2_from_800_to_2500_nm": 34}, "structure": {"cell": {"a": 4.398, "b": 9.302, "c": 8.755}, "sites": [["Mg", "4c", 0, 0.4108, 0.25], ["Mg", "8f", 0, 0.3037, 0.5881], ["Rh", "4c", 0, 0.12, 0.25], ["Ga", "4a", 0, 0, 0]], "relaxed_in": "r²SCAN", "starting_structure": "a guess, made by putting other elements into another crystal's structure, and relaxing or resizing it with learned potentials"}, "ground_state": {"method": "r²SCAN", "program": "dft", "energy_above_hull_meV_per_atom": 0, "magnetic_order": "none"}, "notes_on_the_results": {"notes": ["The free electrons' plasma energy is 4.25 eV (5.2 along a, 3.1 along b and 4.2 along c). The plasmon is given for light polarised along a, where the crystal conducts best. That polarisation's ε₁ first rises through zero at 1.86 eV, but with an ε₂ of 14 that is too damped to count as a plasmon. The lowest zero that is sharp, or has little loss, is the plasmon at 13.23 eV.", "For light polarised along a, the ε₂ of the transitions between bands is already over 1 at 0.3 eV, the lowest energy that is looked at, so no onset is given. A clear window, in which it stays under 1 just above the plasmon, is looked for only where the plasmon lies under 5 eV.", "At 633 nm, by axis, ε is 0.17 + 15i along a, −9.0 + 23i along b and −11 + 25i along c. Depending on the polarisation, it reflects 49% along a, 64% along b and 66% along c, a contrast of 17 points.", "The absorption of a small sphere of it in water has no strong, clear peak between 0.5 and 5 eV, but rises to 96 μm² per μm³ by 5 eV. The sphere's plasmon needs ε₁ near −3.5 and a small ε₂.", "From 0.44 eV to 1.45 eV, ε₁ is negative for one polarisation and positive for another, and that is the widest of several such stretches. But to count as hyperbolic it has to be larger in size than ε₂ in both, and no such range is 0.05 eV wide. Within that stretch it comes nearest at 0.76 eV, where ε is −39 + 33i along a, 21 + 37i along b and −3.2 + 42i along c."]}, "run_times": {"this_property": ["r²SCAN single point with independent-particle optics (10 atoms, 400 k-points, 200-point k-mesh for the optics, 124 bands, k·p interpolation between the k-points): 88 s on 4 vCPUs (AMD EPYC)."]}}